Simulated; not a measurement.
{"formula": "Sr2Pd3As3", "space_group": "Immm", "property": "Bader charges", "method": {"name": "r²SCAN, with Bader's analysis of the density", "program": "our DFT code", "known_error": "In our tests on over 100 crystals, our DFT code's and VASP's mean charges of an element differed by 0.01 e in the median, and by about 0.3 e at most, in perchlorates, where our DFT code's match a calculation with all the electrons."}, "notes": ["Sites are numbered by element in the order of the structure's list, and are given only where an element's atoms differ by 0.05 e or more.", "A Bader charge is not an oxidation state: in a salt it's usually smaller, and in an alloy it also counts how the atoms share the space.", "Our own script averages the atoms' charges, and gives any maximum of the density on a bond between two like atoms of a non-metal or metalloid to those atoms.", "Electrons between the atoms, as in an electride, count as an atom's unless the density has a maximum there."], "values": {"mean_charges_e": {"Sr": 1.43, "Pd": -0.41, "As": -0.54}, "charges_of_unlike_sites_e": {"Pd1": -0.28, "Pd2": -0.29, "Pd3": -0.31, "Pd4": -0.64, "As1": -0.37, "As2": -0.78, "As3": -0.48}, "mean_basin_volumes_Å3": {"Sr": 18.4, "Pd": 21.3, "As": 22.8}}, "structure": {"cell": {"a": 4.366, "b": 4.323, "c": 35.828}, "sites": [["Sr", "4i", 0, 0, 0.1768], ["Sr", "4j", 0.5, 0, 0.0711], ["Pd", "2a", 0, 0, 0], ["Pd", "2c", 0.5, 0.5, 0], ["Pd", "4j", 0.5, 0, 0.251], ["Pd", "4j", 0.5, 0, 0.3905], ["As", "4i", 0, 0, 0.2872], ["As", "4i", 0, 0, 0.3585], ["As", "4j", 0.5, 0, 0.4598]], "relaxed_in": "r²SCAN", "starting_structure": "a calculated one, made by putting other elements into a structure from the Materials Project or the Crystallography Open Database and relaxing it with the learned potential PET-OMat"}, "ground_state": {"method": "r²SCAN", "program": "our DFT code", "energy_above_hull_meV_per_atom": 0, "magnetic_order": "none"}, "run_times": {"this_property": ["Our DFT code, r²SCAN single point with Bader charges (16 atoms, 256 k-points): 24 s on 16 vCPUs (AMD EPYC)."]}}